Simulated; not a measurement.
{"formula": "Zr2CoGa3", "space_group": "Cm", "property": "electric field gradients and quadrupole couplings", "method": {"name": "r²SCAN", "program": "dft", "known_error": "In our tests on 74 crystals, none a known magnet or with a U, 83 quadrupole couplings lay typically 10% from the measured ones, but small ones can be far off, and in four salts with nearly degenerate d orbitals Fe's Mössbauer splittings were mostly 1.6 to 3 times too large."}, "notes": ["The gradients are for atoms at rest. Vzz is the tensor's principal value of largest size. A coupling is the size of eQVzz/h, for the isotope's tabulated quadrupole moment Q (Stone, IAEA, INDC(NDS)-0833, 2021). A site's number counts its element's sites in the structure's order.", "The gradients are those of the magnetic state, whose order, uneven filling of the orbitals or slight distortion can give a site a gradient or an asymmetry that the structure's symmetry forbids. Where it makes a site's atoms differ, the largest is given. An NQR line leaves out the hyperfine field of that order, which would split it.", "The remaining notes are on the crystal's structure and ground state.", "r²SCAN puts the magnetic metals Cr, Fe and Co too low in energy beside many of their compounds, so one that has been made can seem unstable, most of all where that element is among its competing phases.", "A non-collinear magnetic order, of which none was calculated, may be lower.", "r²SCAN can give a metal moments that are too large, or that the real one lacks, and can choose the wrong order."], "caution": "Some of these results are doubtful; see the notes after them.", "structure": {"cell": {"a": 9.831, "b": 4.137, "c": 6.514, "beta": 131.06}, "sites": [["Zr", "2a", 0, 0, 0], ["Zr", "2a", 0.0829, 0, 0.5863], ["Co", "2a", 0.3759, 0, 0.5966], ["Ga", "2a", 0.3778, 0, 0.1887], ["Ga", "2a", 0.6932, 0, 0.9714], ["Ga", "2a", 0.7144, 0, 0.4246]], "relaxed_in": "r²SCAN", "starting_structure": "a calculated one from the Materials Project"}, "values": {"sites": {"Zr1": {"Vzz_1e21_V_per_m2": -6.44, "asymmetry": 0.07, "isotope": "91Zr", "quadrupole_coupling_size_MHz": 27.4, "highest_NQR_line_MHz": 8.21}, "Zr2": {"Vzz_1e21_V_per_m2": -7.38, "asymmetry": 0.24, "isotope": "91Zr", "quadrupole_coupling_size_MHz": 31.4, "highest_NQR_line_MHz": 9.31}, "Co": {"Vzz_1e21_V_per_m2": 5.36, "asymmetry": 0.24, "isotope": "59Co", "quadrupole_coupling_size_MHz": 54.4, "highest_NQR_line_MHz": 11.6}, "Ga1": {"Vzz_1e21_V_per_m2": -3.0, "asymmetry": 0.63, "Vzz_axis": "at 61° to its shortest bond (to Ga)", "isotope": "69Ga", "quadrupole_coupling_size_MHz": 12.4, "highest_NQR_line_MHz": 6.6}, "Ga2": {"Vzz_1e21_V_per_m2": -4.48, "asymmetry": 0.94, "Vzz_axis": "at 29° to its shortest bond (to Co)", "isotope": "69Ga", "quadrupole_coupling_size_MHz": 18.5, "highest_NQR_line_MHz": 10.5}, "Ga3": {"Vzz_1e21_V_per_m2": 8.72, "asymmetry": 0.89, "Vzz_axis": "at 82° to its shortest bond (to Co)", "isotope": "69Ga", "quadrupole_coupling_size_MHz": 36.0, "highest_NQR_line_MHz": 20.3}}}, "ground_state": {"method": "r²SCAN", "program": "dft", "energy_above_hull_meV_per_atom": 50, "magnetic_order": "antiferromagnetic"}, "notes_on_the_results": {"notes": ["By Löwdin's projections, Ga1's p orbital along the axis of Vzz holds 0.88 electrons, and the two across it 0.79 each on average; Ga2's p orbital along the axis of Vzz holds 0.90 electrons, and the two across it 0.79 each on average; Ga3's p orbital along the axis of Vzz holds 0.72 electrons, and the two across it 0.90 each on average. These counts move charge from anions to cations, so they compare only between sites with like neighbours, and to about 0.03 electron. In our tests an imbalance of under 0.2 electron followed the gradient poorly.", "At Zr1, Zr2 and Co, a coarser mesh of k-points may change the gradient by up to a quarter, or by 0.04 × 10²¹ V/m² where it is small.", "Where the asymmetry is near 1, Vzz's sign and axis say little.", "The remaining notes are on the crystal's structure and ground state.", "Learned potentials relaxed some other structures of this formula and put them higher, and DFT didn't calculate them, so one may still be lower.", "In its magnetic order, a distortion shifts atoms by up to 0.01 Å, which is averaged out in the structure that is given."]}, "run_times": {"this_property": ["r²SCAN single point with electric field gradients, 2 runs (24 atoms, spin-polarised): 3.2 min (245 k-points) and 4.3 min (500 k-points) on 16 vCPUs.", "r²SCAN single point (24 atoms, 288 k-points, spin-polarised): 3.1 min on 16 vCPUs (AMD EPYC).", "Together these used 2.8 vCPU-hours."]}}